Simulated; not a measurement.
{"formula": "V5Ru6Rh", "space_group": "Immm", "property": "plasma frequency and Fermi velocity", "method": {"name": "r²SCAN", "program": "The DFT code and BoltzTraP2 26.3.1", "known_error": "In our tests on 28 metals, its plasma frequencies missed the measured ones by 13% in the median and were mostly too high, most of all in the magnets Fe and FeSn, at 1.7 and 2.6 times the measured."}, "notes": ["BoltzTraP2 interpolated the bands from 1513 irreducible k-points. The sums over the Fermi surface are at 300 K, without spin–orbit coupling. The plasma frequency is Drude's, unscreened. All electrons are taken to have one mean free path λ, which isn't calculated. Correlations that make electrons heavier are left out."], "values": {"plasma_frequency_eV": 3.15, "rms_fermi_velocity_1e5_m_per_s": 2.57, "resistivity_times_mean_free_path_1e-16_ohm_m2": 14.7, "lowest_plasma_frequency_eV": 2.75, "highest_plasma_frequency_eV": 3.74, "resistivity_times_mean_free_path_along_best_axis_1e-16_ohm_m2": 11.0, "resistivity_times_mean_free_path_along_worst_axis_1e-16_ohm_m2": 19.3}, "structure": {"cell": {"a": 4.063, "b": 6.551, "c": 12.147}, "sites": [["V", "2a", 0, 0, 0], ["V", "4i", 0, 0, 0.358], ["V", "4j", 0.5, 0, 0.1847], ["Ru", "4h", 0, 0.2831, 0.5], ["Ru", "8l", 0, 0.228, 0.1694], ["Rh", "2d", 0.5, 0, 0.5]], "relaxed_in": "r²SCAN", "starting_structure": "a calculated one from the Alexandria database"}, "ground_state": {"method": "r²SCAN", "program": "dft", "energy_above_hull_meV_per_atom": 49, "magnetic_order": "none"}, "notes_on_the_results": {"notes": ["The plasma frequency is 3.74 eV along a, 2.88 along b and 2.75 along c, with a root mean square of 3.15. On their own k-mesh, these sums have 0.78 states per eV and atom at the Fermi level.", "The resistivity times λ is 11.0 × 10⁻¹⁶ Ω m² along a, 16.1 along b and 19.3 along c, with a harmonic mean of 14.7."]}, "run_times": {"this_property": ["r²SCAN single point with band energies, 8 runs (12 atoms, 300 k-points): from 13 s (bands at 93 k-points) to 25 s (bands at 756 k-points) on 16 vCPUs, summing to 2.4 min.", "BoltzTraP2, band interpolation and Boltzmann transport, 4 runs (12 atoms, 10 bands): from 7 s (93 irreducible k-points) to 26 s (1,513 irreducible k-points) on 4 vCPUs (AMD EPYC), summing to 48 s.", "Together these used 41 vCPU-minutes."]}}